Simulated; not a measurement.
{"formula": "Li3Nd2(BO3)3", "space_group": "P2_1/c", "property": "relaxed structure and formation energy", "method": {"name": "r²SCAN", "program": "our DFT code", "known_error": "On compounds of trivalent lanthanides with 4f in the core in our tests, it missed measured volumes by 1.5% and five formation enthalpies by 0.1 eV per atom on average. Its competing phases and elements may have used any of our builds. Put on one zero, their energies agreed within 0.13 meV per atom in nine of ten, but about one magnetic run in fifty ended in another state."}, "notes": ["The hull is built from a list of measured and predicted phases of these elements, in the same method. Most of those were relaxed by a learned potential and then loosely by DFT, which in a few left the potential's cell as it was.", "A label such as Li1 counts that element's sites, in the structure's order.", "Our list of phases has no other structure of this formula, so none was compared.", "Nd is calculated as trivalent, with its 4f electrons held in the core, so their moment and levels are left out. Its PAW file is pslibrary's, regenerated with an added f projector that was set by agreement with VASP.", "Holding 4f in the core leaves false steps in formation energy from one lanthanide to the next. In our tests against measurement, and relative to La₂O₃, the sesquioxides in plain r²SCAN are bound too weakly by 0.4 eV for each Pr, 0.25 for Nd and 0.1 for Sm, and too strongly by up to 0.1 for Tb to Er and 0.2 for Tm. Gd's and Lu's, with 4f in the valence, are 0.15 and 0.2 too weak on that scale. The steps are smaller in alloys. The energy above the hull mostly cancels these steps. A frozen 4f shell overstates the lanthanides' contraction. In our r²SCAN tests against measured cells, insulators' volumes were typically 2% too large with Pr or Nd and 1 to 2% too small with Dy to Tm, against 0.5% too large with Y, La or Lu.", "The gap in r²SCAN is usually too narrow, but the 4f levels that are left out, above all Pr's and Tb's, can really lie inside a wide gap, and make the real one narrower still."], "structure": {"cell": {"a": 5.773, "b": 14.114, "c": 9.341, "beta": 113.05}, "sites": [["Li", "4e", 0.0515, 0.1113, 0.2088], ["Li", "4e", 0.4236, 0.6657, 0.4953], ["Li", "4e", 0.4174, 0.2151, 0.2094], ["Nd", "4e", 0.0587, 0.6641, 0.6922], ["Nd", "4e", 0.3467, 0.0027, 0.6595], ["B", "4e", 0.1134, 0.6768, 0.0176], ["B", "4e", 0.2634, 0.0146, 0.0136], ["B", "4e", 0.3841, 0.1636, 0.4715], ["O", "4e", 0.045, 0.5945, 0.9311], ["O", "4e", 0.0922, 0.7376, 0.4447], ["O", "4e", 0.1542, 0.0068, 0.8539], ["O", "4e", 0.212, 0.6694, 0.1776], ["O", "4e", 0.3102, 0.1025, 0.0815], ["O", "4e", 0.3205, 0.2426, 0.3786], ["O", "4e", 0.3247, 0.5655, 0.6052], ["O", "4e", 0.3346, 0.0745, 0.4064], ["O", "4e", 0.4939, 0.169, 0.6313]], "relaxed_in": "r²SCAN", "before_relaxation": {"source": "a measured one from the Crystallography Open Database", "space_group": "P2_1/c", "cell": {"a": 5.776, "b": 14.143, "c": 9.319, "beta": 113.27}, "sites": [["Li", "4e", 0.057, 0.0984, 0.2052], ["Li", "4e", 0.3909, 0.6619, 0.4762], ["Li", "4e", 0.4069, 0.2207, 0.2117], ["Nd", "4e", 0.0592, 0.6645, 0.6921], ["Nd", "4e", 0.3489, 0.0026, 0.6606], ["B", "4e", 0.1126, 0.6751, 0.0221], ["B", "4e", 0.2635, 0.0158, 0.0101], ["B", "4e", 0.3864, 0.1635, 0.4686], ["O", "4e", 0.0449, 0.594, 0.9321], ["O", "4e", 0.0822, 0.7388, 0.4458], ["O", "4e", 0.1572, 0.0099, 0.8546], ["O", "4e", 0.2095, 0.6682, 0.1804], ["O", "4e", 0.3139, 0.1009, 0.0835], ["O", "4e", 0.3184, 0.2426, 0.3778], ["O", "4e", 0.3207, 0.5653, 0.6038], ["O", "4e", 0.3383, 0.0743, 0.4059], ["O", "4e", 0.4987, 0.17, 0.6336]]}}, "values": {"formation_energy_eV_per_atom": -2.936, "energy_above_hull_meV_per_atom": 0, "band_gap_eV": 5.3, "gap_is_direct": false, "least_direct_gap_eV": 5.33, "density_g_per_cm3": 4.61, "volume_Å3_per_atom": 10.3, "magnetic_order_without_4f_moments": "none", "dimensions_of_bonding": 3, "is_polar": false, "nearest_neighbours_Å": {"B–O": 1.37, "Li–O": 1.91, "Nd–O": 2.41}, "neighbours": {"Li1": "6 O at 2.00 to 2.54 Å [1 more O at 2.96 Å]", "Li2": "6 O (4 at 1.96 to 2.13 and 2 at 2.73 to 2.74 Å) and 1 Li at 2.52 Å [1 more O at 2.91 Å]", "Li3": "5 O (4 at 1.91 to 2.08 and 1 at 2.74 Å) and 2 Li at 2.52 and 2.57 Å [1 more O at 2.87 Å]", "Nd1 and Nd2": "9 O at 2.41 to 2.87 Å", "B1, B2 and B3": "3 O at 1.37 to 1.38 Å", "O1": "1 B at 1.38 Å and 3 Nd (1 at 2.45, 1 at 2.47 and 1 at 2.56 Å)", "O2 and O4": "1 B at 1.37 to 1.38 Å, 3 Li (2 at 2.05 to 2.32 and 1 at 2.73 to 2.74 Å) and 2 Nd at 2.53 to 2.68 Å", "O3, O7, O8 and O9": "1 B at 1.38 Å, 1 Li at 1.91 to 2.00 Å and 2 Nd at 2.42 to 2.55 Å", "O5": "1 B at 1.37 Å, 3 Li (1 at 1.94, 1 at 2.13 and 1 at 2.25 Å) and 2 Nd at 2.75 and 2.87 Å", "O6": "1 B at 1.37 Å, 3 Li (1 at 1.91, 1 at 1.97 and 1 at 2.54 Å) and 1 Nd at 2.41 Å"}, "shortest_distances_of_other_pairs_Å": {"Li–B": 2.56, "Nd–B": 2.86, "Li–Nd": 3.27, "Nd–Nd": 3.89}, "lowest_mixture_of_other_formulas": [{"formula": "NdBO3", "space_group": "Pnma", "share_of_atoms": 0.588, "formation_energy_eV_per_atom": -3.294, "structure_is_from": "the Materials Project"}, {"formula": "Li3BO3", "space_group": "P2_1/c", "share_of_atoms": 0.412, "formation_energy_eV_per_atom": -2.42, "structure_is_from": "the Materials Project"}], "energy_above_that_mixture_meV_per_atom": -1}, "measured": ["Measured at an unlisted temperature: a = 5.776 Å, b = 14.143 Å, c = 9.319 Å and β = 113.27° (Абдуллаев and Мамедов, Kristallografiya 22, 271, 1977; COD 1510929). The relaxed volume is 0.1% larger. In the measured cell, the relaxed fractional coordinates put every atom within 0.21 Å of its measured place.", "Measured: volume 10.29 Å³/atom (diffraction)."], "notes_on_the_results": {"notes": ["DFT reaches this structure both by itself and after a learned potential has taken the relaxation's first steps. No distortion of lower symmetry was looked for, except any that an order of spins or orbitals brings, so the crystal may be unstable against one.", "Through its 6 O, Li1 shares faces with 1 Li and 1 Nd, edges with 1 Li, 3 Nd and 1 B, and corners with 3 Li (Li–O–Li 127 to 170°), 2 Nd and 4 B. Through its 6 O, Li2 shares faces with 1 Li and 1 Nd, edges with 1 Li, 3 Nd and 1 B, and corners with 4 Li (Li–O–Li 104 to 170°), 2 Nd and 4 B. Through its 5 O, Li3 shares faces with 2 Li, edges with 4 Nd, and corners with 3 Li (Li–O–Li 104 to 141°), 1 Nd and 5 B. Through its 9 O, Nd1 shares faces with 2 Li, edges with 6 Li, 2 Nd and 3 B, and corners with 1 Li, 5 Nd and 3 B. Through its 9 O, Nd2 shares edges with 4 Li, 4 Nd and 3 B, and corners with 4 Li, 3 Nd and 3 B. Through its 3 O, B1 shares edges with 3 Nd, and corners with 6 Li and 1 Nd. Through its 3 O, B2 shares edges with 2 Nd, and corners with 5 Li and 2 Nd. Through its 3 O, B3 shares edges with 2 Li and 1 Nd, and corners with 2 Li and 3 Nd.", "The formation energy is relative to bcc Li, double hcp Nd, α-rhombohedral B and O₂ molecules.", "The relaxed crystal is itself among the listed phases, one from the Materials Project, and the Materials Project or the COD lists a sample in its space group.", "No moments survive from a start with parallel spins.", "The band gap is indirect, from a point near k = (0.33, 0, −0.22) to a point near k = (0.36, 0, −0.49). At their nearest, the two edges' k-points lie 0.19 Å⁻¹ apart. The least direct gap lies at a point near k = (0.2, 0, −0.16). Here k is in the reciprocal axes of the conventional cell."]}, "run_times": {"relaxation_and_ground_state": ["The learned potential PET-OMat, first guess at the structure, which DFT may not use (68 atoms): 20 s on 4 vCPUs (AMD EPYC).", "Our DFT code, r²SCAN single point, 3 runs (68 atoms): from 18 s (12 k-points, spin-polarised) to 28 s (64 k-points) on 16 vCPUs (AMD EPYC), summing to 65 s.", "Our DFT code, r²SCAN relaxation, 2 runs (68 atoms, 12 k-points): 18 s (5 steps) and 20 s (6 steps) on 16 vCPUs (AMD EPYC).", "Our DFT code, r²SCAN single point with band energies, 3 runs (68 atoms, 12 k-points): from 16 s (bands at 10 k-points) to 36 s (bands at 59 k-points) on 16 vCPUs (AMD EPYC), summing to 81 s.", "Together these used 50 vCPU-minutes."]}}